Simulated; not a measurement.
{"material": "amorphous Hf₅₃Ti₂₅Si₂₂ oxide", "family": "amorphous high-κ oxides", "design": {"base": "Hf", "second": "Si", "second_percent": 22, "third": "Ti", "third_percent": 25, "fourth": null, "fourth_percent": 0, "nitrogen": 0}, "nominal_atomic_percent": {"Hf": 17.67, "O": 66.67, "Si": 7.33, "Ti": 8.33}, "method": "One cell of this glass, which learned potentials quenched from the melt and DFT then relaxed. One cell's values scatter about the glass's. Springs kept the hot anions from pairing. So fast a quench leaves more disorder than a real glass has, and the composition may really crystallise or unmix. VASP then calculated the cells in r²SCAN+rVV10 at one k-point, without spin. A cell counts as relaxed if no force is over 0.15 eV/Å. A learned potential proposes how the ions follow a strain or a field, and directions in which it slides are pinned. That can leave one cell's modulus a fifth too high. The moduli are Voigt's averages, an upper bound. Neighbours are counted within 1.32 times the cation's usual distance to its three nearest anions, and their means are over the cations. The mean bond length averages each kind of bond's median. The formation energy is from the elements' crystals and molecules, whose runs had their own cutoff and k-meshes, with no correction. The electrons' responses are plain r²SCAN's. The spectrum is of independent electrons on a finer mesh, with the empty bands raised by HSE06's shift. Tauc's line is fitted where α is 30,000 to 200,000 per cm, and no gap is given where it ends well below the cells' lowest transitions. The index is at 633 nm, from ε∞ in a finite field, with that spectrum's dispersion.", "check_against_measurements": {"summary": "Against measurements on dense films and bulk glasses of oxides and oxynitrides, this method's mean error, and its root-mean-square error in a change, were: density 1% low and 5% (45 cases); Young's modulus 18% low and 21% (29 cases); index 1% high and 3% (34 cases); dielectric constant κ 3% low and 37% (76 cases); Tauc gap 13% low and 23% (31 cases, and 1 with no value). Over amorphous materials of all sorts, they were 1% high and 2% for 50 bond lengths, and 1% high and 13% for 53 coordination numbers. No formation energy or thermal conductivity was compared.", "properties": {"density": {"bar": "met", "least_change_taken_as_resolved": "12%"}, "Young's modulus": {"bar": "missed, with an error in a change of 21% (23% among films), against a bar of 11% and 64% for predicting no change", "least_change_taken_as_resolved": "26%"}, "refractive index": {"bar": "missed, with an error in a change of 4.1% among films, against a bar of 3.5% and 19% for predicting no change", "least_change_taken_as_resolved": "7%"}, "dielectric constant κ": {"bar": "missed, with an error in a change of 37% (45% among films), against a bar of 15% and 90% for predicting no change", "least_change_taken_as_resolved": "57%"}, "Tauc gap": {"bar": "missed, with an error in a change of 23%, against a bar of 9% and 39% for predicting no change", "least_change_taken_as_resolved": "26%"}, "mean bond length": {"bar": "missed, with an error in a change of 2.7% among films, against a bar of 2% and 22% for predicting no change", "least_change_taken_as_resolved": "4%"}, "mean coordination number": {"bar": "missed, with an error in a change of 13% (15% among films), against a bar of 10% and 69% for predicting no change", "least_change_taken_as_resolved": "17%"}}}, "atoms_in_the_cell": {"Hf": 18, "O": 66, "Si": 7, "Ti": 8}, "density_g_per_cm3": 6.66, "youngs_modulus_gpa": 119.431, "mean_coordination": 5.576, "mean_bond_length_angstrom": 1.976, "formation_energy_ev_per_atom": -3.425, "static_dielectric_constant": 16.951, "refractive_index": 2.045, "tauc_gap_ev": 4.396, "bulk_modulus_gpa": 112.522, "shear_modulus_gpa": 45.133, "electronic_dielectric_constant": 4.036, "hse06_gap_between_levels_at_gamma_ev": 4.298, "failures": [], "structure_from_the_learned_potential": {"cubic_cell_side_angstrom": 10.68, "positions_angstrom": {"Hf": [[7.115, 2.299, 0.996], [4.28, 3.936, 0.601], [4.821, 2.709, 5.145], [8.809, 0.787, 3.985], [3.816, 0.357, 7.197], [5.969, 5.537, 5.688], [1.264, 2.542, 7.323], [4.867, 7.35, 2.83], [0.53, 5.686, 7.319], [7.768, 8.736, 5.757], [7.081, 6.237, 0.451], [4.359, 0.917, 2.184], [5.226, 7.552, 8.311], [1.79, 7.047, 3.685], [1.919, 1.38, 4.327], [6.45, 2.321, 8.269], [2.389, 7.664, 0.056], [9.8, 8.19, 0.42]], "O": [[0.819, 0.634, 0.352], [2.932, 7.124, 1.937], [4.966, 3.643, 7.413], [3.676, 9.921, 0.777], [0.634, 5.365, 2.773], [6.185, 6.67, 4.097], [2.42, 4.439, 1.129], [6.733, 3.603, 5.358], [10.293, 0.145, 8.142], [4.417, 4.591, 4.879], [4.488, 0.137, 9.199], [3.539, 2.248, 3.555], [4.845, 9.434, 3.124], [3.51, 7.424, 4.393], [9.838, 7.048, 7.059], [0.792, 0.933, 6.067], [8.726, 7.353, 4.696], [1.132, 9.133, 6.808], [3.419, 1.863, 0.521], [0.062, 0.776, 3.444], [0.958, 5.764, 5.17], [8.752, 7.181, 1.8], [5.439, 1.32, 6.743], [8.115, 1.939, 2.617], [3.867, 4.864, 9.542], [8.994, 9.822, 10.081], [9.362, 4.379, 4.449], [9.502, 9.961, 5.664], [2.353, 1.165, 8.436], [0.118, 2.557, 9.06], [3.528, 10.511, 5.199], [3.662, 8.873, 7.46], [6.68, 7.324, 6.865], [5.334, 5.584, 1.358], [2.363, 0.167, 2.709], [0.75, 6.411, 0.313], [4.256, 7.856, 10.034], [10.465, 4.01, 0.58], [1.978, 9.314, 9.397], [1.024, 8.795, 0.969], [8.359, 8.846, 7.73], [5.781, 2.844, 10.041], [8.178, 3.23, 8.136], [4.376, 6.069, 7.205], [2.992, 2.127, 6.127], [1.829, 7.028, 8.363], [7.837, 4.32, 0.344], [10.533, 3.839, 6.687], [6.088, 0.373, 0.95], [6.429, 6.23, 9.255], [5.906, 9.504, 5.695], [6.449, 9.025, 9.336], [7.851, 5.28, 6.779], [5.61, 0.944, 4.016], [7.405, 0.585, 8.526], [1.077, 3.186, 4.258], [8.783, 1.908, 10.479], [0.428, 8.455, 3.559], [8.642, 1.855, 5.621], [6.127, 8.086, 1.211], [5.407, 2.79, 1.93], [7.914, 9.619, 3.834], [9.577, 9.697, 1.874], [2.281, 4.349, 7.577], [8.624, 7.13, 9.886], [9.822, 5.227, 8.776]], "Si": [[7.844, 9.798, 8.909], [3.863, 4.693, 7.958], [2.129, 8.576, 7.952], [5.018, 10.182, 4.557], [0.913, 4.977, 1.135], [0.258, 4.547, 4.232], [0.001, 10.31, 6.681]], "Ti": [[10.16, 0.951, 9.788], [9.198, 8.285, 3.287], [2.939, 0.469, 10.124], [9.309, 3.773, 9.794], [8.351, 6.63, 7.986], [0.699, 10.365, 1.989], [5.406, 9.47, 0.202], [8.567, 3.633, 5.994]]}}, "structure_relaxed_by_dft": {"cubic_cell_side_angstrom": 10.653, "positions_angstrom": {"Hf": [[7.108, 2.306, 1.001], [4.272, 3.918, 0.612], [4.804, 2.707, 5.112], [8.771, 0.761, 3.979], [3.801, 0.364, 7.173], [5.951, 5.526, 5.694], [1.252, 2.533, 7.291], [4.865, 7.311, 2.825], [0.53, 5.672, 7.305], [7.739, 8.676, 5.723], [7.07, 6.215, 0.457], [4.355, 0.908, 2.175], [5.213, 7.552, 8.293], [1.801, 7.042, 3.688], [1.911, 1.371, 4.305], [6.415, 2.337, 8.239], [2.385, 7.634, 0.05], [9.779, 8.174, 0.406]], "O": [[0.836, 0.623, 0.354], [2.928, 7.114, 1.935], [4.937, 3.651, 7.394], [3.674, 9.905, 0.775], [0.633, 5.363, 2.768], [6.197, 6.702, 4.127], [2.414, 4.42, 1.145], [6.707, 3.588, 5.364], [10.252, 0.14, 8.112], [4.409, 4.599, 4.84], [4.471, 0.146, 9.167], [3.527, 2.245, 3.529], [4.838, 9.402, 3.107], [3.52, 7.407, 4.398], [9.806, 7.039, 7.043], [0.791, 0.92, 6.041], [8.738, 7.304, 4.672], [1.123, 9.101, 6.777], [3.416, 1.865, 0.518], [0.054, 0.778, 3.429], [0.946, 5.766, 5.166], [8.736, 7.142, 1.783], [5.423, 1.326, 6.712], [8.103, 1.94, 2.621], [3.847, 4.881, 9.539], [8.969, 9.8, 10.05], [9.33, 4.373, 4.427], [9.465, 9.917, 5.628], [2.335, 1.172, 8.416], [0.111, 2.551, 9.032], [3.513, 10.489, 5.175], [3.656, 8.848, 7.431], [6.667, 7.288, 6.853], [5.33, 5.573, 1.388], [2.363, 0.153, 2.698], [0.747, 6.383, 0.307], [4.252, 7.837, 10.014], [10.434, 3.97, 0.591], [1.982, 9.298, 9.365], [1.021, 8.772, 0.945], [8.326, 8.839, 7.692], [5.753, 2.848, 10.02], [8.159, 3.229, 8.148], [4.352, 6.068, 7.188], [2.982, 2.124, 6.108], [1.829, 7.006, 8.345], [7.814, 4.301, 0.332], [10.493, 3.833, 6.664], [6.083, 0.379, 0.944], [6.407, 6.208, 9.234], [5.884, 9.482, 5.705], [6.436, 9.008, 9.313], [7.834, 5.256, 6.765], [5.604, 0.935, 4.004], [7.373, 0.608, 8.511], [1.083, 3.189, 4.274], [8.767, 1.884, 10.461], [0.448, 8.465, 3.514], [8.619, 1.84, 5.611], [6.125, 8.059, 1.214], [5.405, 2.788, 1.946], [7.875, 9.558, 3.809], [9.545, 9.666, 1.859], [2.263, 4.334, 7.571], [8.59, 7.122, 9.858], [9.82, 5.215, 8.764]], "Si": [[7.823, 9.792, 8.876], [3.837, 4.701, 7.952], [2.124, 8.553, 7.923], [5.008, 10.143, 4.546], [0.901, 4.952, 1.137], [0.259, 4.548, 4.221], [10.641, 10.278, 6.652]], "Ti": [[10.152, 0.944, 9.771], [9.18, 8.243, 3.268], [2.918, 0.471, 10.097], [9.284, 3.749, 9.755], [8.33, 6.61, 7.976], [0.699, 10.317, 2.005], [5.402, 9.445, 0.213], [8.554, 3.622, 5.971]]}}, "run_times": ["melt and quench on the learned potential PET-MAD-S 1.6 (with VASP's single points, to correct its pressure), 6 runs (99 to 102 atoms): 3,866 to 8,103 s each on 4 vCPUs (AMD EPYC, Intel Xeon).", "r²SCAN+rVV10 relaxation in VASP, 6 runs (99 to 102 atoms): 659 to 2,078 s each on 16 vCPUs (AMD EPYC, Intel Xeon).", "r²SCAN response to a field in VASP, 4 runs (99 to 102 atoms): 971 to 6,030 s each on 16 vCPUs (AMD EPYC, Intel Xeon).", "r²SCAN+rVV10 force constants in VASP, 4 runs (99 to 102 atoms): 666 to 1,015 s each on 16 vCPUs (AMD EPYC, Intel Xeon).", "r²SCAN+rVV10 elastic constants in VASP, 6 runs (99 to 102 atoms): 1,135 to 6,159 s each on 16 vCPUs (AMD EPYC, Intel Xeon).", "HSE06 levels in VASP, 4 runs (99 to 102 atoms): 161 to 210 s each on 16 vCPUs (AMD EPYC, Intel Xeon).", "r²SCAN optical spectrum in VASP, 4 runs (99 to 102 atoms): 485 to 842 s each on 16 vCPUs (AMD EPYC, Intel Xeon)."]}